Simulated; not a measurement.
{"formula": "Dy2Au2In", "space_group": "P4/mbm", "property": "surface energy and work function", "of": {"face": "(1 0 0)", "terminations": ["In, with Au at 1.02 Å beneath it as cut", "Au, with Dy at 0.32 Å beneath it as cut"]}, "method": {"name": "r²SCAN on a slab", "program": "our DFT code", "known_error": "In our r²SCAN tests, work functions were 0.2 eV too low on average and up to 0.7 (37 faces of 16 crystals), and five elements' mean surface energies within 21% of measurement; compounds' are untested."}, "notes": ["The surface stress is rough: in our test on one face of a metal, it went from 0.8 to 1.9 N/m with the mesh and the thickness.", "The cut breaks 13.7 Dy–Au (3.01 Å), 13.7 Dy–In (3.47 Å), 6.8 Au–In (3.11 Å) and 3.4 Au–Au (2.88 Å) bonds per nm², for the two new faces together.", "The slab's two sides differ, so its energy and stress are their means, and any pair of numbers is in the order of the terminations.", "The slab is bare and stoichiometric. A learned potential (PET-OMat) chose its cut and starting positions, from which r²SCAN relaxed it, with its middle held. A reconstruction may have been missed, and no other thickness was tried.", "The values leave out spin–orbit coupling.", "The remaining notes are on the crystal's structure and ground state.", "Dy is calculated as trivalent, with its 4f electrons held in the core, so their moment and levels are left out. Its PAW file is pslibrary's, regenerated with an added f projector that was set by agreement with VASP.", "The ground state's values with spin–orbit coupling are our DFT code's without it, plus the changes that VASP finds in r²SCAN, since our DFT code can't add it with our PAW files that hold 4f electrons in the core."], "structure": {"cell": {"a": 7.908, "c": 3.7}, "sites": [["Dy", "4g", 0.1694, 0.6694, 0], ["Au", "4h", 0.3714, 0.8714, 0.5], ["In", "2b", 0, 0, 0.5]], "relaxed_in": "r²SCAN", "starting_structure": "a measured one from the Crystallography Open Database", "slab": {"atoms": 20, "thickness_A": 15.8, "surface_cell": {"a": 3.7, "b": 7.91, "gamma": 90.0}}}, "values": {"mean_surface_energy_J_per_m2": 1.22, "work_function_eV": [4.28, 3.92], "mean_tensile_surface_stress_averaged_over_directions_N_per_m": 1.6, "outer_atoms_move_out_from_slab_middle_A": [{"In": -0.22}, {"Au": 0.21}]}, "ground_state": {"method": "r²SCAN", "program": "our DFT code", "energy_above_hull_meV_per_atom": 0, "magnetic_order_without_4f_moments": "none"}, "notes_on_the_results": {"notes": ["Another cut of this face gives 1.22 J/m²."]}, "run_times": {"this_property": ["The learned potential PET-OMat, first guess at the structure, which DFT may not use (10 atoms): 13 s on 4 vCPUs (Intel Xeon).", "The learned potential PET-OMat, screening and relaxations of candidate slabs, 3 runs (at most 112 atoms): from 43 s (1 face) to 3.2 min (10 faces) on 16 vCPUs (AMD EPYC), summing to 4.8 min.", "Our DFT code, r²SCAN relaxation in a fixed cell, 6 runs (cell with vacuum): from 49 s (20 atoms, 50 k-points, 5 steps) to 2.3 min (40 atoms, 30 k-points, 5 steps) on 16 vCPUs (AMD EPYC), summing to 8.2 min.", "Our DFT code, r²SCAN single point, 10 runs: from 17 s (10 atoms, 945 k-points) to 1.9 min (30 atoms, 75 k-points, cell with vacuum) on 16 vCPUs (AMD EPYC), summing to 9.0 min.", "Together these used 5.9 vCPU-hours.", "These runs were for 6 cuts of its faces together."]}}